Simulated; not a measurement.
{"formula": "BaSrMg2Bi4", "space_group": "I4mm", "property": "Bader charges", "method": {"name": "r²SCAN+rVV10, with Bader's analysis of the density", "program": "our DFT code", "known_error": "In our tests on over 100 crystals, our DFT code's and VASP's mean charges of an element differed by 0.01 e in the median, and by about 0.3 e at most, in perchlorates, where our DFT code's match a calculation with all the electrons."}, "notes": ["Sites are numbered by element in the order of the structure's list, and are given only where an element's atoms differ by 0.05 e or more.", "A Bader charge is not an oxidation state: in a salt it's usually smaller, and in an alloy it also counts how the atoms share the space.", "Our own script averages the atoms' charges, and gives any maximum of the density on a bond between two like atoms of a non-metal or metalloid to those atoms.", "Electrons between the atoms, as in an electride, count as an atom's unless the density has a maximum there.", "The values leave out spin–orbit coupling."], "caution": "The crystal's structure or ground state is in some doubt; see the notes after the results.", "structure": {"cell": {"a": 4.634, "c": 24.392}, "sites": [["Ba", "2a", 0, 0, 0], ["Sr", "2a", 0, 0, 0.2231], ["Mg", "4b", 0, 0.5, 0.3586], ["Bi", "2a", 0, 0, 0.4334], ["Bi", "2a", 0, 0, 0.7825], ["Bi", "4b", 0, 0.5, 0.1152]], "relaxed_in": "r²SCAN+rVV10", "starting_structure": "a calculated one from the Open Quantum Materials Database"}, "values": {"mean_charges_e": {"Ba": 1.27, "Sr": 1.4, "Mg": 1.5, "Bi": -1.42}, "charges_of_unlike_sites_e": {"Bi1": -2.19, "Bi2": -2.23, "Bi3": -0.62}, "mean_basin_volumes_Å3": {"Ba": 29.7, "Sr": 21.6, "Mg": 8.0, "Bi": 48.7}}, "ground_state": {"method": "r²SCAN+rVV10", "program": "our DFT code", "energy_above_hull_meV_per_atom": 12, "magnetic_order": "none"}, "notes_on_the_results": {"notes": ["The remaining notes are on the crystal's structure and ground state.", "The ground state's bands, in r²SCAN+rVV10, touch or overlap only slightly, and that functional can close a real gap."]}, "run_times": {"this_property": ["Our DFT code, r²SCAN+rVV10 single point with Bader charges (8 atoms, 324 k-points): 40 s on 4 vCPUs (AMD EPYC)."]}}